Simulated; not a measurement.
{"material": "amorphous SiO₂/largely crystalline HfO₂ with an oxide layer of Pr, at 3.6×10¹⁴ cations/cm²", "family": "thinner and thicker dipole layers between amorphous silica and largely crystalline hafnia", "design": {"dopant": "Pr", "codopant": null, "share": 50, "cations": 4}, "added_cations_1e14_per_cm2": {"Pr": 3.63}, "method": "Learned potentials made this structure. NEP89 quenched the two films, and PET-MAD relaxed them, and then, with every mass set to 25 u, melted the middle of the stack at 5000 K, held it at 3200 K for 4.5 ps, cooled it to 1400 K in 9 ps and then to 100 K, and relaxed it. r²SCAN in our DFT code at 500 eV (PAW, Γ point, dipole correction) then relaxed it for up to 12 steps, towards 0.12 eV/Å. Atoms tagged 0 stayed where the potentials put them, and those tagged 2 moved as one body. The undoped stacks' and crystalline oxides' values were calculated beforehand in our DFT code, with the same PAW files. A threshold shift is the vacuum step of a blank, which is the same stack with a layer of HfO₂, less this stack's. The learned potential is poor for open 4f shells, so it melted La in place of Pr, and only the DFT relaxation tells the two apart. There Pr is trivalent, with its 4f electrons held in the core, so their levels are left out of the gap. The blank's layer has as many cations as this one. What HSE06 adds to the blank is taken from a blank with eight. No cell was tested for whether bonds still join the silica to the hafnia.", "check_against_measurements": "At this dose the method failed its check. With La, Al and Y, mean shifts from the blank were 0.165 V off, where predicting no shift gives 0.166, though the three came out in the measured order. From the stack with no layer, which wasn't the check's zero, they were 0.05 V off. The measured values were interpolated or scaled from other doses, and the other elements and quantities are unchecked at this one. No measured shift was compared for Pr.", "limits": "There is no silicon channel, gate metal or fixed charge, and the layer was put at the interface by hand. The potentials have no explicit long-range electrostatics. PET-MAD's energies favour large dipoles more than r²SCAN's do, so it probably exaggerates differences between layers. The slab's free faces can set its gap. The melt's height is fixed by an assumed volume for each oxide, which the added thickness mostly repeats.", "note": "This is one small glass. Its step scatters from glass to glass by 0.6 to 1.2 V, depending on the layer, so only the mean of many is a prediction. A state's shares are as our DFT code divides it among the atoms, and another division would give other shares.", "caution": "Some of these results are doubtful; see the notes after them.", "zero_of_the_shifts": "The blank only adds HfO₂ to HfO₂, which should shift nothing, yet its vacuum step lies 0.21 ± 0.05 V from that of the stack with no layer, for an unknown cause. So the zero of these shifts is unsure by about that much, and those from the blank were mostly more negative than the measured ones.", "threshold_shift_of_all_cells_V": {"mean": -0.309, "standard_error": 0.072, "cells": 127, "mean_from_the_stack_with_no_layer": -0.095}, "r2SCAN": {"vacuum_step_hafnia_less_silica_eV": -2.248, "slab_gap_eV": 3.792, "highest_filled_state_shares": {"O": 0.96, "Si": 0.03, "Hf": 0.0, "Pr": 0.0}, "lowest_empty_state_shares": {"O": 0.42, "Si": 0.0, "Hf": 0.56, "Pr": 0.02}, "threshold_shift_V": 0.826, "largest_force_left_eV_per_angstrom": 0.109, "dopants": {"Pr": {"effective_coordination_number": 5.33, "oxygen_bond_angstrom": 2.397, "share_of_its_oxygens_on_Si": 0.6, "share_of_its_oxygens_on_Hf": 0.55}}, "Si_O_Si_bridges": 41, "oxygens_on_one_Si": 14, "O_O_bonds": 0}, "HSE06_on_that_structure": {"vacuum_step_hafnia_less_silica_eV": -2.411, "slab_gap_eV": 4.874}, "structure_from_the_learned_potentials": {"cell_angstrom": [10.5, 10.5, 28.0], "elements": "O Si Si Si O O O Si O O O O O O O Si O O Si Si O O Si O O Si O O Si O Si O Si O Si O O O Si O O O O O Si Si O O O Si O O O O Si O O Si O O O O O Si O Si O Si Si Si O O O O Hf O O O Hf Hf O Hf O Hf Hf O O Hf O O O O Hf O O O O Hf Hf O O O Hf O O Hf O O O O Hf O Hf Hf O O Hf Hf Hf O O O O O O O O O Hf O O Hf Hf Hf Hf O O O O Hf O O O O O Pr Pr Pr O O O O O Pr", "tags": "0001010110010101001110110111000101111000000100001001010101111010110001011212121111122222121211121222222211212221121212112122121111212212112221111111111111", "positions_angstrom": [[7.743, 0.365, 5.571], [9.655, 6.299, 8.19], [7.18, 1.645, 6.446], [7.151, 9.539, 14.152], [1.966, 5.513, 5.773], [2.308, 3.574, 9.585], [10.245, 7.582, 7.404], [2.311, 8.806, 10.253], [3.525, 3.383, 12.46], [6.762, 8.245, 5.376], [7.498, 1.3, 8.024], [10.307, 6.667, 12.205], [8.402, 5.485, 7.539], [8.584, 2.523, 14.259], [0.429, 5.288, 8.111], [2.446, 9.955, 13.202], [3.124, 0.401, 6.797], [3.268, 7.054, 7.535], [3.708, 1.857, 11.889], [3.305, 4.966, 12.922], [5.784, 7.14, 11.945], [9.973, 4.476, 5.819], [4.508, 6.964, 11.042], [6.85, 8.051, 14.727], [5.882, 6.712, 7.364], [10.246, 7.503, 10.8], [9.686, 8.981, 10.998], [7.668, 1.457, 12.05], [1.796, 0.036, 7.667], [5.55, 1.588, 6.246], [4.544, 6.226, 8.122], [1.904, 9.687, 11.636], [3.195, 3.532, 8.214], [9.345, 6.678, 9.723], [0.345, 6.044, 13.593], [3.388, 5.936, 11.642], [7.591, 5.127, 15.835], [1.057, 1.199, 8.562], [6.973, 10.341, 8.573], [4.412, 6.795, 5.237], [4.245, 4.676, 7.739], [9.366, 8.758, 5.385], [4.045, 2.17, 8.322], [7.413, 4.087, 12.4], [7.913, 9.271, 5.965], [8.308, 4.665, 6.142], [7.144, 5.593, 5.338], [2.264, 9.379, 8.713], [1.819, 5.307, 13.594], [2.872, 6.86, 5.957], [5.365, 10.351, 8.215], [3.815, 8.377, 10.619], [7.734, 9.245, 7.614], [7.065, 10.262, 10.189], [6.051, 6.814, 5.752], [0.196, 2.226, 10.8], [7.751, 3.126, 6.116], [7.398, 2.699, 13.152], [8.809, 2.395, 17.172], [5.159, 1.358, 11.33], [0.974, 10.312, 13.921], [1.903, 3.441, 7.202], [6.835, 0.25, 15.183], [0.908, 4.65, 6.679], [1.279, 7.568, 10.25], [6.47, 0.439, 11.556], [0.64, 10.018, 6.696], [0.274, 8.526, 6.205], [4.538, 0.976, 7.364], [1.483, 2.165, 9.874], [1.712, 7.989, 5.567], [9.743, 5.039, 14.123], [8.901, 9.398, 16.589], [2.214, 5.748, 20.942], [9.054, 3.917, 15.646], [10.187, 2.252, 20.735], [0.497, 7.3, 14.684], [2.215, 9.248, 20.945], [2.068, 3.779, 17.065], [4.477, 5.564, 18.656], [3.516, 3.648, 18.474], [0.354, 5.89, 18.514], [8.783, 9.587, 13.823], [3.68, 9.247, 22.342], [6.345, 0.504, 21.24], [7.46, 2.255, 20.943], [4.932, 5.753, 20.758], [6.345, 7.502, 21.241], [3.378, 0.862, 13.184], [4.975, 0.501, 22.715], [0.185, 4.712, 16.723], [7.791, 4.004, 22.759], [10.094, 9.104, 18.47], [4.997, 6.155, 16.891], [3.43, 0.484, 15.812], [7.457, 9.254, 20.945], [6.282, 0.628, 19.088], [3.68, 2.246, 22.342], [8.937, 2.252, 22.323], [10.229, 7.502, 22.69], [7.789, 0.505, 22.758], [10.186, 5.751, 20.735], [3.679, 5.747, 22.34], [4.932, 9.252, 20.759], [1.035, 7.658, 19.16], [10.294, 9.112, 15.085], [2.532, 7.496, 22.758], [0.933, 0.305, 19.061], [2.532, 3.997, 22.758], [4.976, 7.498, 22.715], [1.1, 0.497, 21.223], [3.751, 0.655, 18.702], [5.034, 2.295, 18.685], [1.1, 3.997, 21.22], [3.462, 8.774, 17.536], [2.532, 0.497, 22.763], [2.377, 0.063, 17.374], [8.937, 5.751, 22.323], [4.642, 1.898, 15.199], [3.358, 3.339, 15.651], [10.231, 3.999, 22.691], [0.881, 9.266, 16.832], [10.228, 0.502, 22.691], [4.976, 4.001, 22.716], [2.374, 5.795, 17.712], [4.933, 2.254, 20.759], [9.314, 7.147, 18.114], [8.943, 0.319, 18.666], [4.966, 9.339, 18.675], [1.2, 1.942, 17.155], [2.215, 2.246, 20.944], [10.215, 1.971, 18.579], [1.1, 7.498, 21.22], [8.936, 9.252, 22.323], [7.469, 0.51, 17.145], [7.459, 5.752, 20.943], [0.718, 3.891, 19.075], [6.365, 9.327, 17.325], [7.79, 7.502, 22.757], [6.345, 4.003, 21.241], [10.185, 9.252, 20.735], [4.361, 5.5, 14.026], [5.718, 7.413, 19.108], [5.946, 4.126, 19.072], [4.903, 6.275, 9.648], [6.737, 5.896, 13.485], [3.282, 7.132, 15.561], [9.947, 0.443, 11.949], [5.821, 1.972, 16.849], [2.681, 1.435, 10.739], [6.348, 9.856, 12.746], [3.118, 8.721, 13.935], [5.922, 2.483, 13.81], [7.2, 7.155, 16.973]]}, "structure_after_r2SCAN": {"cell_angstrom": [10.5, 10.5, 28.0], "elements": "O Si Si Si O O O Si O O O O O O O Si O O Si Si O O Si O O Si O O Si O Si O Si O Si O O O Si O O O O O Si Si O O O Si O O O O Si O O Si O O O O O Si O Si O Si Si Si O O O O Hf O O O Hf Hf O Hf O Hf Hf O O Hf O O O O Hf O O O O Hf Hf O O O Hf O O Hf O O O O Hf O Hf Hf O O Hf Hf Hf O O O O O O O O O Hf O O Hf Hf Hf Hf O O O O Hf O O O O O Pr Pr Pr O O O O O Pr", "tags": "0001010110010101001110110111000101111000000100001001010101111010110001011212121111122222121211121222222211212221121212112122121111212212112221111111111111", "positions_angstrom": [[7.743, 0.365, 5.571], [9.655, 6.299, 8.19], [7.18, 1.645, 6.446], [7.16, 9.294, 14.07], [1.966, 5.513, 5.773], [2.317, 3.536, 9.598], [10.245, 7.582, 7.404], [2.286, 8.754, 10.226], [3.532, 3.209, 12.415], [6.762, 8.245, 5.376], [7.498, 1.3, 8.024], [10.36, 6.514, 12.154], [8.402, 5.485, 7.539], [8.684, 2.258, 14.116], [0.429, 5.288, 8.111], [2.425, 9.781, 13.174], [3.124, 0.401, 6.797], [3.268, 7.054, 7.535], [3.72, 1.684, 11.844], [3.26, 4.777, 12.859], [5.702, 6.981, 12.008], [9.973, 4.476, 5.819], [4.455, 6.864, 11.062], [6.942, 7.778, 14.623], [5.882, 6.712, 7.364], [10.239, 7.439, 10.804], [9.68, 8.894, 11.105], [7.694, 1.271, 11.983], [1.796, 0.036, 7.667], [5.55, 1.588, 6.246], [4.544, 6.226, 8.122], [1.856, 9.63, 11.613], [3.195, 3.532, 8.214], [9.316, 6.661, 9.717], [0.321, 5.826, 13.525], [3.344, 5.788, 11.614], [7.602, 4.838, 15.762], [1.057, 1.199, 8.562], [6.973, 10.341, 8.573], [4.412, 6.795, 5.237], [4.245, 4.676, 7.739], [9.366, 8.758, 5.385], [4.045, 2.17, 8.322], [7.48, 3.927, 12.336], [7.913, 9.271, 5.965], [8.308, 4.665, 6.142], [7.144, 5.593, 5.338], [2.264, 9.379, 8.713], [1.79, 5.076, 13.566], [2.872, 6.86, 5.957], [5.365, 10.351, 8.215], [3.763, 8.286, 10.662], [7.734, 9.245, 7.614], [7.073, 10.121, 10.158], [6.051, 6.814, 5.752], [0.271, 2.163, 10.879], [7.751, 3.126, 6.116], [7.462, 2.527, 13.056], [8.852, 2.06, 17.048], [5.183, 1.196, 11.33], [0.97, 10.149, 13.929], [1.903, 3.441, 7.202], [6.752, -0.025, 15.116], [0.908, 4.65, 6.679], [1.25, 7.525, 10.199], [6.482, 0.261, 11.522], [0.64, 10.018, 6.696], [0.274, 8.526, 6.205], [4.538, 0.976, 7.364], [1.503, 2.121, 9.886], [1.712, 7.989, 5.567], [9.723, 4.813, 14.042], [8.89, 9.041, 16.519], [2.223, 5.387, 20.825], [9.069, 3.644, 15.534], [10.196, 1.892, 20.618], [0.489, 7.05, 14.652], [2.224, 8.887, 20.828], [2.125, 3.425, 16.909], [4.533, 5.222, 18.505], [3.536, 3.311, 18.347], [0.38, 5.532, 18.375], [8.786, 9.452, 13.802], [3.689, 8.886, 22.225], [6.354, 0.143, 21.123], [7.469, 1.894, 20.826], [4.941, 5.392, 20.641], [6.354, 7.141, 21.124], [3.396, 0.674, 13.147], [4.984, 0.14, 22.598], [0.219, 4.357, 16.597], [7.8, 3.643, 22.642], [10.111, 8.759, 18.363], [5.029, 5.875, 16.768], [3.519, 0.133, 15.747], [7.466, 8.893, 20.828], [6.301, 0.282, 18.988], [3.689, 1.886, 22.225], [8.946, 1.891, 22.206], [10.238, 7.142, 22.573], [7.798, 0.144, 22.641], [10.195, 5.39, 20.618], [3.688, 5.386, 22.223], [4.941, 8.892, 20.642], [1.051, 7.301, 19.04], [10.285, 8.864, 15.004], [2.541, 7.136, 22.642], [0.953, -0.04, 18.957], [2.541, 3.636, 22.641], [4.985, 7.138, 22.599], [1.109, 0.136, 21.106], [3.77, 0.293, 18.61], [5.027, 1.95, 18.576], [1.109, 3.636, 21.104], [3.456, 8.416, 17.436], [2.541, 0.136, 22.646], [2.406, -0.259, 17.262], [8.946, 5.39, 22.206], [4.764, 1.514, 15.09], [3.446, 2.929, 15.563], [10.24, 3.638, 22.574], [0.886, 8.97, 16.73], [10.237, 0.141, 22.574], [4.985, 3.64, 22.6], [2.399, 5.454, 17.552], [4.942, 1.893, 20.642], [9.325, 6.79, 18.007], [8.971, -0.012, 18.566], [4.969, 8.983, 18.556], [1.256, 1.6, 17.047], [2.224, 1.885, 20.828], [10.25, 1.636, 18.453], [1.109, 7.137, 21.104], [8.945, 8.891, 22.206], [7.476, 0.207, 17.085], [7.468, 5.392, 20.827], [0.736, 3.543, 18.96], [6.341, 9.028, 17.202], [7.799, 7.141, 22.64], [6.354, 3.642, 21.124], [10.194, 8.891, 20.618], [4.294, 5.277, 14.004], [5.782, 7.06, 18.986], [5.968, 3.77, 18.962], [4.894, 6.248, 9.651], [6.597, 5.617, 13.494], [3.204, 6.865, 15.499], [9.979, 0.386, 12.024], [5.881, 1.669, 16.787], [2.724, 1.322, 10.662], [6.35, 9.655, 12.688], [3.057, 8.502, 13.861], [6.013, 2.329, 13.778], [7.245, 6.897, 16.861]]}, "notes_on_the_results": {"known_limit": "Where our DFT code holds a lanthanide's 4f shell in the core, it uses pslibrary's PAW files with an added f projector. That projector was set by agreement with VASP, so a repeat in VASP isn't wholly independent. "}, "run_times": ["melt and quench of 2 cells with the learned potential PET-MAD, 64 runs (154 atoms): 2,975 to 7,373 s each on 4 vCPUs (AMD EPYC, Intel Xeon).", "r²SCAN relaxation in our DFT code, 128 runs (154 atoms): 126 to 710 s each on 16 vCPUs (AMD EPYC, Intel Xeon).", "HSE06 single point in our DFT code, 4 runs (154 atoms): 412 to 942 s each on 16 vCPUs (AMD EPYC, Intel Xeon)."]}